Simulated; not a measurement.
{"formula": "C22H22O4", "space_group": "P-1", "property": "Bader charges", "method": {"name": "r²SCAN+rVV10, with Bader's analysis of the density", "program": "our DFT code", "known_error": "In our tests on over 100 crystals, our DFT code's and VASP's mean charges of an element differed by 0.01 e in the median, and by about 0.3 e at most, in perchlorates, where our DFT code's match a calculation with all the electrons."}, "notes": ["Sites are numbered by element in the order of the structure's list, and are given only where an element's atoms differ by 0.05 e or more.", "A Bader charge is not an oxidation state: in a salt it's usually smaller, and in an alloy it also counts how the atoms share the space.", "Our own script averages the atoms' charges, and gives any maximum of the density on a bond between two like atoms of a non-metal or metalloid to those atoms.", "The remaining notes are on the crystal's structure and ground state.", "In a crystal of molecules, the gap in r²SCAN+rVV10 was typically 35 to 45% narrower than by G₀W₀ in our tests."], "values": {"mean_charges_e": {"C": 0.16, "H": 0.06, "O": -1.19}, "charges_of_unlike_sites_e": {"C1": -0.03, "C2": -0.05, "C3": 1.62, "C4": -0.03, "C5": -0.04, "C6": -0.04, "C7": -0.01, "C8": 0.45, "C9": -0.04, "C10": -0.05, "C11": -0.02, "H1": 0.04, "H2": 0.02, "H3": 0.06, "H4": 0.11, "H5": 0.09, "H6": 0.05, "H7": 0.06, "H8": 0.08, "H9": 0.02, "H10": 0.03, "H11": 0.04, "O1": -1.14, "O2": -1.23}, "mean_basin_volumes_Å3": {"C": 9.8, "H": 6.3, "O": 15.6}}, "structure": {"cell": {"a": 5.301, "b": 7.18, "c": 11.591, "alpha": 102.64, "beta": 93.18, "gamma": 101.87}, "sites": [["C", "2i", 0.0556, 0.3005, 0.0559], ["C", "2i", 0.0757, 0.4596, 0.2638], ["C", "2i", 0.0854, 0.1332, 0.7388], ["C", "2i", 0.1159, 0.02, 0.4709], ["C", "2i", 0.1306, 0.9714, 0.3527], ["C", "2i", 0.1874, 0.4354, 0.1575], ["C", "2i", 0.1714, 0.6478, 0.728], ["C", "2i", 0.181, 0.2818, 0.9426], ["C", "2i", 0.1896, 0.8091, 0.9365], ["C", "2i", 0.3016, 0.7828, 0.8301], ["C", "2i", 0.293, 0.6185, 0.6136], ["H", "2i", 0.1809, 0.568, 0.341], ["H", "2i", 0.2098, 0.4738, 0.5563], ["H", "2i", 0.2488, 0.4259, 0.9241], ["H", "2i", 0.2928, 0.0954, 0.5281], ["H", "2i", 0.3176, 1.0041, 0.3193], ["H", "2i", 0.2935, 0.9138, 0.015], ["H", "2i", 0.3486, 0.2154, 0.9466], ["H", "2i", 0.3762, 0.5266, 0.1546], ["H", "2i", 0.2623, 0.7275, 0.5643], ["H", "2i", 0.5018, 0.6336, 0.6298], ["H", "2i", 0.4951, 0.8669, 0.8265], ["O", "2i", 0.0042, 0.8361, 0.1539], ["O", "2i", 0.3116, 0.1891, 0.7243]], "relaxed_in": "r²SCAN+rVV10", "starting_structure": "a measured one from the Crystallography Open Database"}, "ground_state": {"method": "r²SCAN+rVV10", "program": "our DFT code", "energy_above_hull_meV_per_atom": 182, "magnetic_order": "none"}, "notes_on_the_results": {"notes": ["The remaining notes are on the crystal's structure and ground state.", "Its volume ends 9% smaller than in the measured structure from which it began. The calculation leaves out thermal and zero-point expansion."]}, "run_times": {"this_property": ["Our DFT code, r²SCAN+rVV10 single point with Bader charges (48 atoms, 105 k-points): 27 s on 16 vCPUs (Intel Xeon)."]}}